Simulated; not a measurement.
{"formula": "Rb2ThSi3O9", "space_group": "P6_3/m", "property": "lattice thermal conductivity", "of": {"temperature_K": 600}, "method": {"name": "the phonons' Boltzmann equation with three-phonon, four-phonon and isotope scattering, and wave-like tunnelling between branches, on forces from r²SCAN", "program": "The DFT code, phono3py 4.13 and FourPhonon 1.3, with our own scripts for the force constants", "known_error": "In our tests near 300 K, some in PBEsol, crystals that were too anharmonic for this method or had imaginary modes came out at 0.3 to 4 times the measured value."}, "notes": ["An element's sites are numbered in the order in which the structure lists them.", "Wavevectors q are in the reciprocal axes of the conventional cell.", "The vibrations are calculated without spin–orbit coupling, which can shift them with such heavy atoms.", "The remaining notes are on the crystal's structure and ground state.", "The gap in r²SCAN is typically 20 to 30% too narrow, by our tests."], "caution": "Some of these results are doubtful; see the notes after them.", "structure": {"cell": {"a": 7.312, "c": 10.644}, "sites": [["Rb", "4f", "1/3", "2/3", 0.0566], ["Th", "2b", 0, 0, 0], ["Si", "6h", 0.4013, 0.1316, 0.25], ["O", "6h", 0.4913, 0.3882, 0.25], ["O", "12i", 0.0288, 0.7548, 0.6224]], "relaxed_in": "r²SCAN", "starting_structure": "a measured one from the Crystallography Open Database"}, "values": {"conductivity_W_per_m_K": null}, "ground_state": {"method": "r²SCAN", "program": "dft", "energy_above_hull_meV_per_atom": 0, "magnetic_order": "none"}, "notes_on_the_results": {"notes": ["The conductivity isn't settled, since the calculation gives its phonons a mean width of 24.9% of their frequencies, counting none as over 100%, which is too wide for the method, whose limit is 8%. That width may be the method's error, since the crystal has stiff bonds, with phonons up to 1118 cm⁻¹, and where such bonds swing, as in a molecular ion, this method can overstate four-phonon scattering. Without four-phonon scattering, whose calculated rates are unsure once they are so high, the mean width would be 7.5%. The fitted force constants give no imaginary phonon.", "The solution itself came to 0.76 W/(m K), as a mean over directions. That and the figures below may be far off, and count as no values. In our tests, crystals that were too anharmonic mostly came out at 0.4 to 0.9 times their measured conductivities, but CuI at 4 times. The force constants were fitted to the forces in 48 randomly displaced supercells, with Born charges found by perturbation theory with r²SCAN.", "By direction, the solution came to 0.73 W/(m K) in the plane of a and b, and 0.83 along c.", "The heat capacity is 2.24 MJ/(m³ K). In displacements as large as classical thermal motion's, the cubic forces are 21% of the harmonic ones. The strongest bonds set that figure, which says little of a loosely held atom. Over all the modes, most of which carry little heat, the phonons' widths are on average 24.9% of their frequencies, and would be 7.5% without four-phonon scattering. Four-phonon collisions make 41% of the scattering of those that carry the heat.", "Half of the heat is carried by phonons below 46 cm⁻¹, and nine tenths below 543, in a spectrum that reaches 1118 and whose widest gap runs from 750 to 907. Half is carried by free paths of over 0.79 nm, in modes that hold 0.70% of the heat capacity. Half is carried by phonons that are faster than 2.0 km/s, and half by those that live longer than 0.54 ps. These medians follow whichever modes still carry the heat, so more scattering can raise them.", "By frequency, in steps of 100 cm⁻¹ from zero, the shares of the heat are 60, 8, 2, 10, 9, 3, 0, 3, 0 and 3%, with 2% above 1000. By branch, counted from the lowest at each wavevector, the first 6 carry 6, 23, 20, 1, 1 and 0%, and the other 84 together 48%.", "These are the 8 modes with the largest shares of the heat on this mesh of 245 wavevectors, each with its number of equivalent wavevectors, its frequency, speed and lifetime, and their joint share: branch 3 at q = (1/7, 0, 0), ×6, 35 cm⁻¹, 4.4 km/s, 2.0 ps, 10.1%; branch 2 at q = (1/7, 0, 0), ×6, 20 cm⁻¹, 2.5 km/s, 6.2 ps, 9.9%; branch 2 at q = (1/7, 0, 1/5), ×12, 26 cm⁻¹, 2.4 km/s, 3.2 ps, 7.8%; branch 3 at q = (0, 0, 1/5), ×2, 31 cm⁻¹, 4.7 km/s, 3.5 ps, 6.0%; branch 3 at q = (1/7, 0, 1/5), ×12, 44 cm⁻¹, 3.5 km/s, 0.58 ps, 3.0%; branch 1 at q = (0, 0, 1/5), ×2, 16 cm⁻¹, 2.7 km/s, 4.1 ps, 2.3%; branch 2 at q = (0, 0, 1/5), ×2, 16 cm⁻¹, 2.7 km/s, 4.1 ps, 2.3%; branch 2 at q = (1/7, 0, 2/5), ×12, 35 cm⁻¹, 1.9 km/s, 1.2 ps, 1.5%. The modes nearest Γ also stand for the longer waves that the mesh misses, so their shares, and those of the lowest frequencies, depend on the mesh. The four-phonon rates are sampled at random, so the lifetime and share of a mode that is scattered mostly that way can be far off.", "It would be 28% higher without four-phonon scattering, the same with one isotope of each element, and the same by relaxation times. Tunnelling between modes gives 80% of it, or 0.61 W/(m K), which is left out of the shares of the heat above. Our own correction for the longest sound waves, which phono3py's mesh samples poorly, gives 3% of the conductivity. In grains of 100 nm, whose walls scatter every phonon, it is 0.75 W/(m K), or 99% as much. That includes 0.61 W/(m K) of tunnelling, which was calculated again with the walls' scattering added to the modes' widths. Of the heat in those grains, tunnelling aside, half is carried below 57 cm⁻¹ and nine tenths below 547, and the lowest three branches carry 47%. With tunnelling, the conductivity within such a grain is 0.72 W/(m K) along a, 0.72 along b and 0.82 along c. Tunnelling isn't calculated again for the mean values without four-phonon scattering and with one isotope of each element, but is held at 0.61 W/(m K).", "By the fitted force constants, the lowest optical mode at Γ is 52 cm⁻¹, moving the atoms mostly perpendicular to c, with 75% of its kinetic energy on Rb, 13% on Th and 12% on O; and the lowest mode of the waves that double the cell, at M, is 13 cm⁻¹, with 47% of its kinetic energy on O (24% on O2 and 23% on O1) and 42% on Th. Under 40 cm⁻¹ the fit can be off by tens of cm⁻¹, and can hide a weak instability. A mode can be low because its atoms are heavy, so these shares needn't show which atom is held most loosely.", "At 600 K its phonons are strongly damped. Heat then also shifts their frequencies, which is left out, and can change the value by a third or more. The widths and the four-phonon share may be too high, and the conductivity too low, since the crystal has stiff bonds, with phonons up to 1118 cm⁻¹, and where such bonds swing, as in a molecular ion, this method can overstate four-phonon scattering.", "In its harmonic spectrum, by frozen waves, a mode at Γ or on the zone's boundary is too soft, beside the calculation's noise, to be sure of its frequency or that it's real."]}, "run_times": {"this_property": ["Drawing of randomly displaced supercells: 2 s on 4 vCPUs (AMD EPYC).", "r²SCAN single point, 50 runs: from 11 s (90 atoms, 2 k-points) to 50 s (150 atoms, 4 k-points) on 16 vCPUs (AMD EPYC), summing to 17 min.", "r²SCAN single point, 2 runs (90 atoms, 1 k-point): 20 to 23 s each on 4 vCPUs (AMD EPYC).", "r²SCAN DFPT permittivity and Born charges with their ground state (30 atoms, 48 k-points, further k-points of its own for the field's response): 28 s on 16 vCPUs (AMD EPYC).", "phono3py and FourPhonon, phonon Boltzmann transport with three-phonon scattering and randomly sampled four-phonon processes, after a fit of force constants to given forces (30 atoms, 245 three-phonon q-points): 4.9 min on 16 vCPUs (Intel Xeon).", "Together these used 5.9 vCPU-hours."]}}